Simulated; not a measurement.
{"property": "charge levels of a point defect", "host": "β-Ga₂O₃", "formula": "Ga2O3", "space_group": "C2/m", "defect": "Al on a site of Ga", "symbol": "Al_Ga", "method": "The defects' values and the gaps are calculated by DFT, and not measured. The main ones are the hybrid HSE06's, with PBE0's and r²SCAN's beside them where those were obtained. The program is the DFT code, a plane-wave PAW code, at 420 eV, with one mean-value k-point in each supercell. In every functional the cell is held at r²SCAN's lattice, and the host's sites and the distances between them are r²SCAN's. At each charge r²SCAN relaxed many starts in the small cell (sites, bonds made or broken, spins and random moves), and the best of those in the main cell. HSE06 then relaxed the best few at the charges that might be stable, with further starts where a carrier might settle on one atom. PBE0, whose gap is wider, relaxed HSE06's lowest states again. Charged cells have Kumagai and Oba's correction (Phys. Rev. B 89, 195205), by our own code, with the static permittivity. Band edges are the perfect crystal's in the same functional, a hybrid's from a coarse mesh plus r²SCAN's change to a fine one, and they aren't shifted to the measured gap. As a check of the size, r²SCAN's lowest structures were relaxed again in the large cell. There is no spin–orbit coupling, dispersion term or vibrational energy. Each run's spin is collinear and fixed. Open shells with no net spin were tried only on dangling bonds in a covalent crystal, or where some moments had turned over by themselves. Holes on separate anions were mostly tried only with parallel spins, so their net spin is undecided.", "known_error": "Against 60 measured levels of pairs, most of them in Si and none a deep one in an oxide, this method's HSE06 missed by 0.09 eV on average and by at most 0.42, so close levels or spins may be in the wrong order, and 14 of the 60 came out metastable or at or beyond a band's edge. Against 18 measured binding energies HSE06 missed by 0.21 eV on average and by at most 0.74, nearly always binding too strongly. Other functionals' values weren't checked against measurements. Levels in wide-gap oxides and nitrides are probably less sure, since they move with the share of exact exchange. The large cell moved about 95% of r²SCAN's levels and bindings by 0.09 eV or less, though it tends to move a layered host's further. Searching 61 defects again, with three times the random moves, found a lower state in HSE06 for 5 of them, by 0.2 to 0.5 eV, and at 7 of 183 stable charges.", "definitions": "Each charge has the lowest sites, shape and spin that were found for it, so a level may join states on unlike sites. Levels are thermodynamic. Stable charges, structures and unlabelled values are HSE06's. A level at or just beyond an edge is of a localised state, and may lie inside the real gap, above all where HSE06's is too narrow. Another functional's values are for the same charges, from its own valence band, and may lie outside its own gap. They're left out where no such state was obtained in it, or its lowest isn't counted. A state isn't counted if a carrier has over 30% of its weight spread on the far half of the atoms, so shallow, hydrogen-like levels are missing, and such a donor or acceptor shows as charged across the gap. Nor is one in which the host breaks down at an extreme charge, by joining its anions with more holes than the parts bring or by further atoms leaving their sites, though most that have a milder charge's shape do count, as do most pairs with v_O at +2. Such states weren't searched in full. A state's energy is its cell's less the perfect cell's, with its electrons exchanged at the valence band's top and no reservoir for its atoms. Its nearest atoms are in Å from its middle. An atom's moment is the spin in its share of the cell, which can be a neighbour's dangling bond's. A small v is a vacancy.", "band_gap_eV": {"HSE06": 4.18, "PBE0": 4.9, "r2SCAN": 3.03}, "stable_charges_in_HSE06": [0], "charge_transition_levels": [], "states": [{"method": "HSE06", "charge": 0, "stable_for_fermi_levels_eV": [0.0, 4.18], "net_spin_μB": 0, "structure": "One Al lies on a 6-fold site of Ga, with 6 O at 1.88 to 2.01 Å.", "energy_eV": {"HSE06": 3242.655}, "of_which_Kumagai_Oba_correction_eV": 0, "nearest_atoms": ["Al 0.00 0.00 0.00", "O -1.86 0.00 -0.33", "O 0.32 1.46 -1.15", "O 0.32 -1.46 -1.15", "O 1.84 0.00 0.63", "O -0.17 -1.47 1.36", "O -0.17 1.47 1.36"], "next_state_found": {"method": "HSE06", "higher_by_eV": {"HSE06": 0.12}, "net_spin_μB": 0, "structure": "One Al lies on a 4-fold site of Ga, with 4 O at 1.76 to 1.80 Å."}}], "search": {"charges_tried": [-2, -1, 0, 1], "r2SCAN_relaxations_in_the_small_cell": 167, "r2SCAN_relaxations_in_the_main_cell": 6, "HSE06_relaxations": 6}, "host_crystal": {"lattice": "relaxed in r²SCAN", "primitive_cell_Å": ["0.0000 3.0389 0.0000", "-1.3883 0.0000 5.6397", "6.1273 -1.5195 0.0024"], "atoms_Å": ["Ga 0.7000 0.0000 1.6630", "Ga 4.0390 1.5195 3.9792", "Ga 3.9246 0.0000 1.0480", "Ga 0.8144 1.5195 4.5941", "O 1.1667 0.0000 3.4363", "O 3.5723 1.5195 2.2059", "O 2.0360 0.0000 0.3591", "O 2.7030 1.5195 5.2830", "O 5.0319 0.0000 4.2674", "O -0.2929 1.5195 1.3748"], "static_permittivity_in_r2SCAN_xx_yy_zz": [10.2, 10.4, 12.2], "supercells": {"small": {"atoms": 80, "nearest_image_Å": 9.5}, "main": {"atoms": 170, "nearest_image_Å": 12.6, "matrix": [[-2, -2, -1], [-4, 1, 0], [1, -1, -2]], "k_point": [0.23, -0.188, -0.083]}, "large": {"atoms": 340, "nearest_image_Å": 16.3}}}, "notes_on_the_results": {"notes_with_values_in_HSE06_unless_they_name_another_method": ["In HSE06 the host traps a hole by itself, 0.24 eV from the band's edge, so a further one that a defect holds no more than 0.05 eV deeper isn't counted."]}, "run_times": ["search of many r²SCAN relaxations, four at a time, in the small cell, 4 runs (80 atoms): 263 to 776 s each on 16 vCPUs (AMD EPYC).", "r²SCAN relaxation, in the main cell, 7 runs: 47 to 163 s each on 8 vCPUs (AMD EPYC).", "HSE06 band edges, in the primitive cell (10 atoms): 16 s on 32 vCPUs (AMD EPYC).", "r²SCAN band edges, in the primitive cell, 2 runs (10 atoms): 4 to 44 s each on 32 vCPUs (AMD EPYC).", "HSE06 relaxation, in the main cell, 7 runs: 6 to 19 s each on one H100.", "r²SCAN relaxation, in the large cell: 58 s on 32 vCPUs (AMD EPYC).", "r²SCAN relaxation, in the large cell: 6 s on one H100.", "PBE0 relaxation, in the main cell, 3 runs: 6 to 10 s each on one H100.", "PBE0 band edges, in the primitive cell (10 atoms): 13 s on 32 vCPUs (AMD EPYC)."]}